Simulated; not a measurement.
{"series": "Binding of HO₂⁻, to give Zn(II) with n × peroxide, at a net charge of +2 − n", "what_changes": "the number of ligands, n", "about": "These values are gathered from the members' own records, and the series may have further members that aren't given here. A pair of members is compared in the methods that have both. The methods disagree on it if two put it in opposite orders, each by more than any stated margin, and it's otherwise too close to tell if one is within that margin. Signs are counted likewise. A percentage is null where the mean size is within the margin. Agreement between methods doesn't show that they're right.", "quantities": [{"quantity": "log₁₀ K of binding, with 12 outer waters", "methods_and_checks": ["Single points in def2-TZVPD and SMD water, with any CCSD(T) in a local approximation (DLPNO) and near its basis limit, on B3LYP-D4's structures and vibrations of the lowest forms that a learned potential proposed, at 25 °C. Any CCSD(T) has ωB97M-V's outer waters. All methods share their arrangements, which scatter by about 6 kJ/mol a solute, so small differences between members may be chance. Against 553 binding constants that were measured, or follow from measured constants, ωB97M-V's values with 12 outer waters were 2.5 powers of ten off on average (50% of their mean size), with a mean error of +1.8. The other methods' average misses were: PBE0-D3(BJ) 3.3, r²SCAN-D4 2.9, CCSD(T) 2.5 (on 131). Between like-charged cases that differ only in the ion or the ligand, the 2741 changes were off by 67% of their measured mean size, and 92% of the 1754 of a power of ten or more had the right sign. Within one oxidation state, the 2708 changes were off by 67% of their measured mean size, and 92% of the 1736 of a power of ten or more had the right sign. The check of ωB97M-V, whose marks were 2 powers of ten, 50% and 85%, was missed."], "members": [{"member": "n = 1", "note": "[Zn(H₂O)₆]²⁺ + HO₂⁻ ⇌ [Zn(HO₂)(H₂O)₅]⁺ + H₂O.", "ωB97M-V": 4.2, "PBE0-D3(BJ)": 4.7, "r²SCAN-D4": 4.0, "CCSD(T)": 5.2}, {"member": "n = 2", "note": "[Zn(HO₂)(H₂O)₅]⁺ + HO₂⁻ ⇌ [Zn(HO₂)₂(H₂O)₃] + 2 H₂O.", "ωB97M-V": 2.0, "PBE0-D3(BJ)": 2.7, "r²SCAN-D4": 1.7, "CCSD(T)": 4.0}, {"member": "n = 3", "note": "[Zn(HO₂)₂(H₂O)₃] + HO₂⁻ ⇌ [Zn(HO₂)₃(H₂O)₂]⁻ + H₂O.", "ωB97M-V": -1.0, "PBE0-D3(BJ)": -0.9, "r²SCAN-D4": -1.7, "CCSD(T)": -0.6}], "agreement": {"margin": 0.5, "all methods": {"on_each_member's_sign": {"agree": 3, "disagree": 0}, "on_each_pair's_order": {"agree": 3, "disagree": 0}}, "PBE0-D3(BJ) against ωB97M-V": {"on_each_member's_sign": {"agree": 3, "disagree": 0}, "on_each_pair's_order": {"agree": 3, "disagree": 0}, "mean_difference": 0.433, "mean_absolute_difference_as_percent_of_the_mean_size": 18.1, "mean_absolute_difference_in_changes_between_members_as_percent_of_their_mean_size": 11.5}, "r²SCAN-D4 against ωB97M-V": {"on_each_member's_sign": {"agree": 3, "disagree": 0}, "on_each_pair's_order": {"agree": 3, "disagree": 0}, "mean_difference": -0.4, "mean_absolute_difference_as_percent_of_the_mean_size": 16.7, "mean_absolute_difference_in_changes_between_members_as_percent_of_their_mean_size": 9.6}, "CCSD(T) against ωB97M-V": {"on_each_member's_sign": {"agree": 3, "disagree": 0}, "on_each_pair's_order": {"agree": 3, "disagree": 0}, "mean_difference": 1.13, "mean_absolute_difference_as_percent_of_the_mean_size": 47.2, "mean_absolute_difference_in_changes_between_members_as_percent_of_their_mean_size": 30.8}}}, {"quantity": "log₁₀ K of binding, with no outer waters", "methods_and_checks": ["Single points in def2-TZVPD and SMD water, with any CCSD(T) in a local approximation (DLPNO) and near its basis limit, on B3LYP-D4's structures and vibrations of the lowest forms that a learned potential proposed, at 25 °C. Each species' form was chosen by ωB97M-V, allowing for outer waters, and so needn't be its lowest without them, or in another method. Against 553 binding constants that were measured, or follow from measured constants, ωB97M-V's values with no outer waters were 9.3 powers of ten off on average (185% of their mean size), with a mean error of +9.3. The other methods' average misses were: PBE0-D3(BJ) 10.0, r²SCAN-D4 10.1, LC-ωPBE-D3(BJ) 10.4, CCSD(T) 9.1 (on 188). Between like-charged cases that differ only in the ion or the ligand, the 2741 changes were off by 121% of their measured mean size, and 93% of the 1754 of a power of ten or more had the right sign. Within one oxidation state, the 2708 changes were off by 120% of their measured mean size, and 93% of the 1736 of a power of ten or more had the right sign. The check of ωB97M-V, whose marks were 2 powers of ten, 50% and 85%, was missed."], "members": [{"member": "n = 1", "note": "[Zn(H₂O)₆]²⁺ + HO₂⁻ ⇌ [Zn(HO₂)(H₂O)₅]⁺ + H₂O.", "ωB97M-V": 9.6, "PBE0-D3(BJ)": 9.9, "r²SCAN-D4": 10.8, "LC-ωPBE-D3(BJ)": 9.4, "CCSD(T)": 10.6}, {"member": "n = 2", "note": "[Zn(HO₂)(H₂O)₅]⁺ + HO₂⁻ ⇌ [Zn(HO₂)₂(H₂O)₃] + 2 H₂O.", "ωB97M-V": 9.5, "PBE0-D3(BJ)": 10.5, "r²SCAN-D4": 10.3, "LC-ωPBE-D3(BJ)": 10.4, "CCSD(T)": 11.5}, {"member": "n = 3", "note": "[Zn(HO₂)₂(H₂O)₃] + HO₂⁻ ⇌ [Zn(HO₂)₃(H₂O)₂]⁻ + H₂O.", "ωB97M-V": 7.6, "PBE0-D3(BJ)": 7.7, "r²SCAN-D4": 8.6, "LC-ωPBE-D3(BJ)": 7.4, "CCSD(T)": 7.9}], "agreement": {"margin": 0.5, "all methods": {"on_each_member's_sign": {"agree": 3, "disagree": 0}, "on_each_pair's_order": {"agree": 2, "disagree": 0, "too_close_to_tell": 1}}, "PBE0-D3(BJ) against ωB97M-V": {"on_each_member's_sign": {"agree": 3, "disagree": 0}, "on_each_pair's_order": {"agree": 2, "disagree": 0, "too_close_to_tell": 1}, "mean_difference": 0.467, "mean_absolute_difference_as_percent_of_the_mean_size": 5.2, "mean_absolute_difference_in_changes_between_members_as_percent_of_their_mean_size": 45.0}, "r²SCAN-D4 against ωB97M-V": {"on_each_member's_sign": {"agree": 3, "disagree": 0}, "on_each_pair's_order": {"agree": 2, "disagree": 0, "too_close_to_tell": 1}, "mean_difference": 1.0, "mean_absolute_difference_as_percent_of_the_mean_size": 11.2, "mean_absolute_difference_in_changes_between_members_as_percent_of_their_mean_size": 20.0}, "LC-ωPBE-D3(BJ) against ωB97M-V": {"on_each_member's_sign": {"agree": 3, "disagree": 0}, "on_each_pair's_order": {"agree": 2, "disagree": 0, "too_close_to_tell": 1}, "mean_difference": 0.167, "mean_absolute_difference_as_percent_of_the_mean_size": 4.9, "mean_absolute_difference_in_changes_between_members_as_percent_of_their_mean_size": 55.0}, "CCSD(T) against ωB97M-V": {"on_each_member's_sign": {"agree": 3, "disagree": 0}, "on_each_pair's_order": {"agree": 2, "disagree": 0, "too_close_to_tell": 1}, "mean_difference": 1.1, "mean_absolute_difference_as_percent_of_the_mean_size": 12.4, "mean_absolute_difference_in_changes_between_members_as_percent_of_their_mean_size": 85.0}}}, {"quantity": "the product's shortest bond from the centre to that ligand, in Å", "methods_and_checks": ["B3LYP-D4 in C-PCM water, with no outer waters. Each species' form was chosen by ωB97M-V, allowing for outer waters, and so needn't be its lowest without them, or in another method."], "members": [{"member": "n = 1", "note": "In [Zn(HO₂)(H₂O)₅]⁺.", "B3LYP-D4": 2.01}, {"member": "n = 2", "note": "In [Zn(HO₂)₂(H₂O)₃].", "B3LYP-D4": 1.972}, {"member": "n = 3", "note": "In [Zn(HO₂)₃(H₂O)₂]⁻.", "B3LYP-D4": 2.002}]}]}